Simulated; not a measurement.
{"formula": "Cu2ZnAlS4", "space_group": "I-42m", "property": "plasma frequency and Fermi velocity", "method": {"name": "r²SCAN", "program": "The DFT code and BoltzTraP2 26.3.1", "known_error": "In our tests on 28 metals, its plasma frequencies missed the measured ones by 13% in the median and were mostly too high, most of all in the magnets Fe and FeSn, at 1.7 and 2.6 times the measured."}, "notes": ["BoltzTraP2 interpolated the bands from 192 irreducible k-points. The sums over the Fermi surface are at 300 K, without spin–orbit coupling. The plasma frequency is Drude's, unscreened. All electrons are taken to have one mean free path λ, which isn't calculated. Correlations that make electrons heavier are left out.", "These are the figures of the magnetic order that is given, and can change much with that order."], "caution": "The crystal's structure or ground state is in some doubt; see the notes after the results.", "values": {"plasma_frequency_eV": 1.92, "rms_fermi_velocity_1e5_m_per_s": 2.29, "resistivity_times_mean_free_path_1e-16_ohm_m2": 31.7, "lowest_plasma_frequency_eV": 1.1, "highest_plasma_frequency_eV": 2.22, "resistivity_times_mean_free_path_along_best_axis_1e-16_ohm_m2": 24.1, "resistivity_times_mean_free_path_along_worst_axis_1e-16_ohm_m2": 85.3}, "structure": {"cell": {"a": 5.24, "c": 10.766}, "sites": [["Cu", "4d", 0, 0.5, 0.25], ["Zn", "2a", 0, 0, 0], ["Al", "2b", 0, 0, 0.5], ["S", "8i", 0.2449, 0.2449, 0.3741]], "relaxed_in": "r²SCAN", "starting_structure": "a calculated one from the Alexandria database"}, "ground_state": {"method": "r²SCAN", "program": "dft", "energy_above_hull_meV_per_atom": 17, "magnetic_order": "antiferromagnetic", "kind_of_order_is_decided_in_this_method": false}, "notes_on_the_results": {"notes": ["The plasma frequency is 2.22 eV in the ab plane and 1.10 along c, with a root mean square of 1.92. On their own k-mesh, these sums have 0.50 states per eV and atom at the Fermi level.", "The resistivity times λ is 24.1 × 10⁻¹⁶ Ω m² in the ab plane and 85.3 along c, with a harmonic mean of 31.7.", "The remaining notes are on the crystal's structure and ground state.", "The magnetic order is undecided, since the lowest states are too close to rank with confidence. Only some starts reach its moments, and DFT often gives such a metal moments that the real one lacks, so this one's may not be real."]}, "run_times": {"this_property": ["r²SCAN single point with band energies, 5 runs (16 atoms, 300 k-points, spin-polarised): from 30 s (bands at 40 k-points) to 1.8 min (bands at 320 k-points) on 16 vCPUs (AMD EPYC), summing to 5.2 min.", "BoltzTraP2, band interpolation and Boltzmann transport, 3 runs (16 atoms, 12 bands): from 3 s (40 irreducible k-points) to 4 s (192 irreducible k-points) on 4 vCPUs (AMD EPYC), summing to 10 s.", "Together these used 84 vCPU-minutes."]}}